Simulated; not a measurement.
{"formula": "ZnIn2O4", "space_group": "Fd-3m", "property": "point defect", "of": {"defect": "N on O's site"}, "method": {"name": "r²SCAN supercell at one k-point, searched from several starting structures in PBEsol, corrected for its size, and set against HSE06's band edges", "program": "VASP 6.6.1, with our DFT code for the band edges and the permittivity, and pydefect 0.10.1 for the correction", "known_error": "Twenty-four acceptors' levels were 0.26 eV from measured ones on average, and mostly too deep; formation energies were 0.5 eV off for Schottky and Frenkel pairs, nearly all in halides, and a like calculation of neutral oxygen vacancies was 0.8 eV off."}, "notes": ["Charges from +1 to −1 were calculated, in a supercell of 84 atoms whose images lie 10.9 Å apart. There, at one mean-value k-point, away from Γ, VASP relaxed nine defect structures with PBEsol, and then, with r²SCAN, the best at each charge that the defect held. A relaxation stops, often at its first step in the second functional, once it is predicted to gain under 4 meV more in the first or 8 meV in the second, and that gain is counted. One that runs out of steps may have up to 50 meV left. The size correction (after Kumagai and Oba) uses a static permittivity of 10.5.", "N₂ and O₂ are taken as no richer than at 1000 K and 1 bar, and all else is at 0 K.", "Each charge's spin was chosen at a k-point that splits degenerate levels, and in PBEsol unless another came close there, so a higher one may be the true one. Only the nearest neighbours are listed, so longer bonds may be left out. HSE06 often makes so wide a gap too narrow, by a few tenths of an eV or, in the widest, by over 2 eV, so levels may lie further from one edge or both than is given, and one just inside the true gap may be missed. The edges' error also passes into the formation energies of charged states, and of those with a shallow or localised carrier.", "The remaining notes are on the crystal's structure and ground state.", "The gap of an oxide of Zn, Cd, In or tetravalent Sn in r²SCAN is often half the real one."], "caution": "Some of these results are doubtful; see the notes after them.", "structure": {"origin_choice": 2, "cell": {"a": 8.925}, "sites": [["Zn", "8a", 0.125, 0.125, 0.125], ["In", "16d", 0.5, 0.5, 0.5], ["O", "32e", 0.256, 0.256, 0.256]], "relaxed_in": "r²SCAN", "starting_structure": "a calculated one from the Materials Project"}, "values": {"host_band_gap_eV": 2.95, "stable_charges": [1, 0, -1], "transition_levels": [{"charges": "+1/0", "above_valence_band_eV": 1.31, "below_conduction_band_eV": 1.64}, {"charges": "0/-1", "above_valence_band_eV": 2.06, "below_conduction_band_eV": 0.89}], "formation_energy_with_fermi_level_at_valence_band_top_eV": {"+1": 1.53, "0": 2.84, "-1": 4.91}, "formation_energy_with_fermi_level_in_mid_gap_eV": 2.84, "growth_for_these_energies": {"favours_the_defect": "most", "chemical_potentials_from_elements_at_0_K_eV": {"N": -1.03, "O": -3.07}, "in_equilibrium_with": ["the phases into which the crystal would decompose, in its place", "N₂ gas at 1000 K and 1 bar", "solid In₂O₃ from the Materials Project", "solid InO from Alexandria"]}, "unpaired_electrons": {"+1": 2, "0": 1, "-1": 0}, "capture_of_a_carrier": {"charge_before": -1, "captures": "hole", "zero_phonon_line_eV": 2.06, "relaxation_energy_eV": 0.61, "mean_phonon_energy_meV": 46, "huang_rhys_factor": 13.2, "classical_barrier_to_nonradiative_capture_eV": 0.87, "emission_peak_if_radiative_eV": 1.45, "emission_width_at_300_K_eV": 0.47}}, "ground_state": {"method": "r²SCAN", "program": "our DFT code", "energy_above_hull_meV_per_atom": 33, "magnetic_order": "none"}, "notes_on_the_results": {"notes": ["Aligned by the mean electrostatic potential, HSE06's valence-band top lies 0.77 eV below r²SCAN's, and its conduction-band bottom 0.25 eV above r²SCAN's, whose gap is 1.93 eV with the supercell's settings. Unless it is said below, a deep level stays put while those edges move, so its depth changes by that edge's shift.", "At a charge of −1, it has 1 Zn at 1.94 Å and 3 In at 2.13 Å, where O had 1 Zn at 2.02 Å and 3 In at 2.18 Å. At a charge of 0, with one unpaired electron and 65% of the atoms' spin on one N, it has 1 Zn at 1.97 Å and 3 In at 2.19 to 2.26 Å, where O had 1 Zn at 2.02 Å and 3 In at 2.18 Å. At a charge of +1, with two unpaired electrons and 67% of the atoms' spin on one N, it has 1 Zn at 1.99 Å and 3 In at 2.36 Å, where O had 1 Zn at 2.02 Å and 3 In at 2.18 Å.", "These energies put the crystal 33 meV per atom above its competing phases of other formulas, so it is taken as level with them, which narrows the chemical potentials' range or fixes them.", "At a charge of −1 the defect can capture a hole from the valence-band top, which frees 2.06 eV. The atoms then move, by 1.9 amu^½ Å in mass-weighted distance, and give 0.61 eV to phonons, so the emission peaks at 1.45 eV. Of that relaxation, 0.27 eV is the correction for the cell's size, mostly for the ions' polarisation beyond it. The motion and its forces are only those within the cell. By the forces that set off that motion, the phonons' mean energy is 46 meV, and so the Huang–Rhys factor is 13. That makes the band 0.40 eV wide at half its height in the cold, and 0.47 eV at 300 K. The two states' parabolas cross 0.87 eV up, which is the classical barrier to capture without light. Any error in HSE06's gap passes into these energies. Stiff modes rule the phonons' mean energy, so the Huang–Rhys factor is a lower bound. The hole is taken from its band's edge, though by this method it first traps itself in this crystal, by perhaps 0.20 eV, which would lower the zero-phonon line by as much. In our tests in GaN, this method's emission peaks were 0.15 to 0.9 eV too low.", "The remaining notes are on the crystal's structure and ground state.", "Learned potentials relaxed some other structures of this formula and put them higher, and DFT didn't calculate them, so one may still be lower."]}, "run_times": {"this_property": ["Our DFT code, r²SCAN single point (14 atoms, 4×4×4 k-mesh): 4 s on 4 vCPUs (Intel Xeon 6975P-C).", "Our DFT code, HSE06 single point (14 atoms, 4×4×4 k-mesh): 18 s on 16 vCPUs (Intel Xeon).", "Our DFT code, r²SCAN single point with band energies (14 atoms, 5×5×5 k-mesh, bands at 4 k-points): 6 s on 4 vCPUs (Intel Xeon 6975P-C).", "Our DFT code, r²SCAN DFPT Γ-point phonons, permittivity and Born charges with their ground state (14 atoms, 5×5×5 k-mesh, further k-points of its own for the field's response): 2.7 min on 4 vCPUs (AMD EPYC).", "pydefect, finite-size charge corrections, 10 runs: 2 to 3 s each on 4 vCPUs (AMD EPYC), summing to 22 s.", "Its runs, timed or not, include those on the perfect crystal, and any on an element, but not those behind its hull of competing phases."]}}